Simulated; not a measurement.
{"formula": "Li3CeBi2", "space_group": "P-3m1", "property": "altermagnetism and spin splitting", "method": {"name": "r²SCAN", "program": "dft", "known_error": "Its classing of a given order agreed with a second analysis for all 137 antiferromagnets in our tests, so it is as sure as the calculated order and structure."}, "notes": ["These values belong to the calculated collinear order, which may well not be the real one, and another order would have others.", "The values leave out spin–orbit coupling.", "The remaining notes are on the crystal's structure and ground state.", "r²SCAN leaves the 4f electron of trivalent Ce at the Fermi level, which can make an insulator a metal. A partly filled 4f shell has several states in r²SCAN, and a calculation can end in one that is up to 0.1 eV per atom above the lowest.", "The ground state's two gaps alone don't show whether spin–orbit coupling has inverted the bands.", "In our tests on intermetallic compounds and pnictides of trivalent Ce, HSE06 narrowed the gap in over a third, and widened it in most others. So the gap in r²SCAN can be too wide as well as too narrow.", "With spin–orbit coupling a gap in r²SCAN is usually too narrow, unless the bands are inverted, so it needn't be nearer the real one than the gap without.", "r²SCAN can choose the wrong magnetic order, or give one to a crystal that really has none."], "values": {"is_altermagnet": false, "largest_spin_moment_within_a_sphere_μB": 1.08}, "structure": {"cell": {"a": 4.716, "c": 7.541}, "sites": [["Li", "1a", 0, 0, 0], ["Li", "2d", "1/3", "2/3", 0.1429], ["Ce", "1b", 0, 0, 0.5], ["Bi", "2d", "1/3", "2/3", 0.754]], "relaxed_in": "r²SCAN", "starting_structure": "a measured one from the Crystallography Open Database"}, "ground_state": {"method": "r²SCAN", "program": "dft", "energy_above_hull_meV_per_atom": 0, "magnetic_order": "antiferromagnetic"}, "notes_on_the_results": {"notes": ["In the calculated order, spins are opposed in 2/3 of the Ce–Ce pairs at 4.72 Å. The real crystal's pattern can be another.", "It isn't an altermagnet, since a translation takes one spin's atoms to the other's, which makes the two spins' bands the same at every k-point. None of the orders that were searched is one."]}}